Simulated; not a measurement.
{"formula": "ZrP2O7", "space_group": "Pnnm", "property": "point defect", "of": {"defect": "O vacancy", "site": ["O", "8h", 0.198, 0.933, 0.2691]}, "method": {"name": "DD-RSH-CAM supercell at one k-point, with the atoms held where r²SCAN left them after a search in PBEsol, and corrected for its size", "program": "VASP 6.6.1, with our DFT code for the band gap and the permittivities, and pydefect 0.10.1 for the correction", "known_error": "Seven anion vacancies' levels were 0.2 eV from measured ones on average."}, "notes": ["A charge more negative than −2 would be unusual for this defect, and isn't counted.", "Only the nearest neighbours are listed, so longer bonds may be left out.", "The remaining notes are on the crystal's structure and ground state.", "A real form can lie above another if it is made at high pressure or temperature. DFT can also misrank two forms, as r²SCAN puts rutile above anatase, and hcp Co above bcc.", "The gap in r²SCAN is typically 20 to 30% too narrow, by our tests."], "caution": "Some of these results are doubtful; see the notes after them.", "values": {"host_band_gap_eV": 9.02, "stable_charges": null, "transition_levels": [{"charges": "+2/+1", "above_valence_band_eV": 3.44, "below_conduction_band_eV": 5.58}, {"charges": "+1/0", "above_valence_band_eV": 4.44, "below_conduction_band_eV": 4.58}, {"charges": "0/-1", "above_valence_band_eV": 7.74, "below_conduction_band_eV": 1.28}]}, "structure": {"cell": {"a": 6.797, "b": 8.482, "c": 5.442}, "sites": [["Zr", "2a", 0, 0, 0], ["P", "4g", 0.1889, 0.3932, 0], ["O", "2c", 0, 0.5, 0], ["O", "4g", 0.1189, 0.2242, 0], ["O", "8h", 0.198, 0.933, 0.2691]], "relaxed_in": "r²SCAN", "starting_structure": "a measured one from the Crystallography Open Database"}, "ground_state": {"method": "r²SCAN", "program": "our DFT code", "energy_above_hull_meV_per_atom": 19, "magnetic_order": "none"}, "notes_on_the_results": {"notes": ["The perfect crystal gains by a distortion that a defect or a carrier set off in another calculation, so it is probably unstable at 0 K, and these numbers are for the undistorted form.", "Charges from +2 to −4 were calculated, in a supercell of 80 atoms whose images lie 10.9 Å apart. There, at one mean-value k-point, away from Γ, VASP relaxed 16 defect structures with PBEsol, and then, with r²SCAN, the best at each charge that the defect held. A relaxation stops, often at its first step in the second functional, once it is predicted to gain under 4 meV more in the first or 8 meV in the second, and that gain is counted. One that runs out of steps may have up to 50 meV left. The size correction (after Kumagai and Oba) uses a static permittivity of 7.8 to 8.3 by axis. Of three sites it is on the one that is lowest at a charge of +2, by 0.04 and 0.61 eV in PBEsol. Its other charges were started only there, and on another site its levels may differ.", "VASP then ran DD-RSH-CAM on seven of the defect's structures and on the perfect cell, with the atoms held. Those are the states that were stable in r²SCAN or might become so, and the hybrid hasn't tested any other charge. The valence-band top is the perfect cell's highest level, moved by r²SCAN's step from its k-point to the true top, and the gap of 9.0 eV is DD-RSH-CAM's by our DFT code. DD-RSH-CAM's share of exact exchange falls from 100% at short range to 37% at long range, which is the inverse of the crystal's electronic permittivity, and is half way between at 0.4 Å. Where a band edge is made of d levels whose shell isn't full, DD-RSH-CAM's gap can be far too wide: by 1 to 3 eV in the monoxides from MnO to NiO (Liu et al., 2020, J. Phys.: Condens. Matter 32, 015502). In our tests it is 0.7 eV too wide in TiO₂, whose shell is empty, and in LiCoO₂, whose cobalt has no moment, it is 6.5 eV where HSE06 gives 4.2.", "At a charge of −2 it was run only without spin, between two states that have spin. So a lower state there may have been missed, and the level that skips it isn't settled.", "As the Fermi level rises through the gap, the defect's charge seems to go from +2 to +1, then 0, then −1, then −3. (+2/+1) lies 3.44 eV above the valence-band top and 5.58 eV below the conduction-band bottom. (+1/0) lies 4.44 eV above the valence-band top and 4.58 eV below the conduction-band bottom. (0/−1) lies 7.74 eV above the valence-band top and 1.28 eV below the conduction-band bottom. (−1/−3) isn't settled, and came out 8.66 eV above the valence-band top and 0.36 eV below the conduction-band bottom. It takes more than one electron at once, but there the charge −2 lies 0.07 eV higher, so near that a negative U isn't shown.", "Counting from the valence-band top, the study from r²SCAN's energies, in HSE06's gap of 6.1 eV, has (+2/+1) at 1.79 eV; (+1/0) at 2.40 eV; (0/−1) at 5.72 eV; (−1/−2) at 5.87 eV. That puts (+2/+1) 4.28 eV, (+1/0) 3.67 eV, (0/−1) 0.35 eV and (−1/−2) 0.20 eV below HSE06's conduction-band bottom.", "At a charge of +2, its nearest P (at first 1.51 Å away) moves about 0.55 Å outwards. At a charge of +1, with one unpaired electron and 48% of the atoms' spin on one P, one P atom nearby moves 1.0 Å away from the site, and then has 3 O at 1.51 to 1.60 Å. At a charge of 0, its nearest P (at first 1.51 Å away) moves about 0.3 Å inwards. At a charge of −1, with one unpaired electron and 93% of the atoms' spin on one Zr, its nearest P (at first 1.51 Å away) moves about 0.35 Å inwards. At a charge of −3, with one unpaired electron and 88% of the atoms' spin on one Zr, one P atom nearby moves 1.1 Å, and then has 2 O at 1.64 Å.", "At a charge of −1, DD-RSH-CAM leaves a force of 2.4 eV/Å, net of any in the perfect cell, on an atom, so that state might gain up to some tenths of an eV by relaxing.", "At a charge of −3 the defect has more electrons than its kind usually holds. The extra electrons may be trapped on the host's atoms beside it, and no run shows whether they would be lower if trapped far away.", "The study in r²SCAN has these doubts, which the hybrid hasn't tested. At a charge of +2, the P that has lost its O may regain a fourth bond by sharing an anion from nearby. Two thirds of such vacancies relaxed to that form in our runs, but no starting structure had it, and this one may have missed it. Of eight that missed it and were repeated in a larger supercell, two reached it there, in zircon-type YVO₄ and ScVO₄, and their energies fell by 1.7 and 1.0 eV. So here the energy at +2 may be too high, and a level too low or missing.", "In the study in r²SCAN, the last electron at a charge of −1 is bound hardly more deeply, if at all, than one that traps itself in the perfect crystal, which gains 0.84 eV with its self-interaction avoided. So it may belong or pass to the host, and that charge may not be stable.", "The remaining notes are on the crystal's structure and ground state.", "Its volume ends 6% larger than in the measured structure from which it began, which is beyond the usual error.", "The crystal lies 19 meV per atom above another structure of this formula, one built by analogy with a form of HfP₂O₇, in space group P2_1/c."]}, "run_times": {"this_property": ["Our DFT code, r²SCAN DFPT permittivity and Born charges with their ground state (20 atoms, 36 k-points, further k-points of its own for the field's response): 10 s on 16 vCPUs (AMD EPYC).", "Our DFT code, RPA@r²SCAN dielectric matrix at one q-point with its ground state (20 atoms, 2 k-points, 1,309 empty bands, 150 eV screening cutoff): 23 s on 16 vCPUs (AMD EPYC).", "Our DFT code, DD-RSH-CAM single point (20 atoms, 24 k-points): 50 s on 16 vCPUs (AMD EPYC).", "Our DFT code, DD-RSH-CAM's screened stand-in single point with band energies (20 atoms, 24 k-points, bands at 3 k-points): 2.3 min on 16 vCPUs (Intel Xeon).", "Our DFT code, r²SCAN single point (20 atoms, 36 k-points): 9 s on 4 vCPUs (Intel Xeon).", "Our DFT code, HSE06 single point with band energies (20 atoms, 24 k-points, bands at 3 k-points): 65 s on 16 vCPUs (Intel Xeon).", "Our DFT code, r²SCAN single point with band energies (20 atoms, 90 k-points, bands at 4 k-points): 20 s on 4 vCPUs (Intel Xeon).", "Our DFT code, r²SCAN DFPT Γ-point phonons, permittivity and Born charges with their ground state (20 atoms, 36 k-points, further k-points of its own for the field's response): 35 s on 16 vCPUs (AMD EPYC).", "pydefect, finite-size charge corrections, 26 runs: 2 to 4 s each on 4 vCPUs, summing to 62 s.", "Its runs, timed or not, include those on the perfect crystal, and the semilocal search for the defect's structures."]}}